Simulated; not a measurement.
{"formula": "Ba3ThSe7", "space_group": "Imm2", "property": "relaxed structure and ground state", "method": {"name": "revPBE", "program": "dft", "in_general": "The crystal is relaxed with density functional theory in a plane-wave PAW code, using revPBE, a GGA functional, with spin. DFT starts from a learned potential's guess (PET-MAD or PET-OMat) where that lies near the starting structure, and from the starting structure too where the guess goes far. A few collinear magnetic orders are tried wherever a moment survives, and the relaxation keeps the starting symmetry unless such an order lowers it. All this is at 0 K, for perfectly ordered crystals, without zero-point energy, spin–orbit coupling, a Hubbard U or long-range dispersion forces."}, "notes": ["Thorium has no stable isotope, so this crystal is radioactive."], "values": {"volume_Å3_per_atom": 33.34, "density_g_per_cm3": 5.42, "formation_energy_eV_per_atom": -1.609, "band_gap_eV": 1.05, "least_direct_gap_eV": 1.05, "magnetic_order": "none"}, "structure": {"cell": {"a": 5.923, "b": 12.723, "c": 9.733}, "sites": [["Ba", "2a", 0, 0, 0], ["Ba", "4d", 0, 0.2611, 0.2895], ["Th", "2b", 0, 0.5, 0.9061], ["Se", "2a", 0, 0, 0.3472], ["Se", "4c", 0.297, 0, 0.6956], ["Se", "4d", 0, 0.2684, 0.9465], ["Se", "4d", 0, 0.4056, 0.6134]], "relaxed_in": "revPBE", "starting_structure": "a calculated one from the Materials Project", "before_relaxation": {"space_group": "Imm2", "cell": {"a": 5.867, "b": 12.618, "c": 9.625}, "sites": [["Ba", "2a", 0, 0, 0], ["Ba", "4d", 0, 0.2606, 0.2925], ["Th", "2b", 0, 0.5, 0.9085], ["Se", "2a", 0, 0, 0.35], ["Se", "4c", 0.2969, 0, 0.6985], ["Se", "4d", 0, 0.268, 0.9487], ["Se", "4d", 0, 0.4057, 0.614]]}}, "notes_on_the_results": {"notes": ["Relaxed Ba₃ThSe₇: space group Imm2, 11 atoms in the primitive cell, 33.34 Å³ per atom, 5.42 g/cm³", "Neighbours: Ba1 has 9 Se (5 at 3.38 and 4 at 3.45 Å). Ba2 has 9 Se at 3.34 to 4.03 Å. Th has 8 Se at 2.97 to 3.09 Å. Se1 has 2 Th at 3.02 Å (158° apart) and 3 Ba (2 at 3.37 and 1 at 3.38 Å). Se2 has 1 Se at 2.41 Å, 1 Th at 3.06 Å and 3 Ba (2 at 3.39 and 1 at 3.45 Å). Se3 has 1 Th at 2.97 Å and 4 Ba (1 at 3.34, 2 at 3.35 and 1 at 3.45 Å). Se4 has 1 Se at 2.40 Å, 1 Th at 3.09 Å and 5 Ba (2 at 3.38, 1 at 3.65 and 2 at 4.03 Å).", "Formation energy: −1.609 eV per atom, from bcc Ba (space group Im-3m), fcc Th (space group Fm-3m) and trigonal Se (space group P3_121).", "Magnetism: no moments survive from a start with parallel spins.", "Band gap (revPBE): 1.05 eV, direct, at a point near k = (0.5, 0, 0). The conduction bands are as low at the zone-boundary point k = (0.5, 0.5, 0), to within 0.01 eV. Here k is in the reciprocal axes of the conventional cell."]}, "run_times": {"this_calculation": ["revPBE single point, 2 runs (11 atoms): 11 s (32 k-points, spin-polarised) and 15 s (135 k-points) on 4 vCPUs (AMD EPYC).", "revPBE relaxation (11 atoms, 72 k-points, 6 steps): 43 s on 4 vCPUs (Intel Xeon).", "revPBE single point with band energies, 2 runs (11 atoms, 32 k-points): 12 s (bands at 28 k-points) and 19 s (bands at 57 k-points) on 4 vCPUs (AMD EPYC).", "Together these used 6.7 vCPU-minutes."]}}